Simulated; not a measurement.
{"formula": "Dy2NiSn6", "space_group": "Cmmm", "property": "surface energy and work function", "of": {"face": "(1 1 0)", "termination": "Sn, with Dy at 0.45 Å beneath it as cut"}, "method": {"name": "r²SCAN on a slab", "program": "our DFT code", "known_error": "In our r²SCAN tests, work functions were 0.2 eV too low on average and up to 0.7 (37 faces of 16 crystals), and five elements' mean surface energies within 21% of measurement; compounds' are untested."}, "notes": ["The slab has no spin, so any moment that Ni would take up at the face is left out.", "The surface stress is rough: in our test on one face of a metal, it went from 0.8 to 1.9 N/m with the mesh and the thickness.", "The cut breaks 11.8 Dy–Sn (3.16 to 3.27 Å), 11.8 Sn–Sn (2.93 to 3.14 Å) and 3.9 Ni–Sn (2.67 Å) bonds per nm², for the two new faces together.", "The slab is bare and stoichiometric. A learned potential (PET-OMat) chose its cut and starting positions, from which r²SCAN relaxed it. A reconstruction may have been missed, and no other thickness was tried.", "The values leave out spin–orbit coupling.", "The remaining notes are on the crystal's structure and ground state.", "Dy is calculated as trivalent, with its 4f electrons held in the core, so their moment and levels are left out. Its PAW file is pslibrary's, regenerated with an added f projector that was set by agreement with VASP.", "The ground state's values with spin–orbit coupling are our DFT code's without it, plus the changes that VASP finds in r²SCAN, since our DFT code can't add it with our PAW files that hold 4f electrons in the core."], "values": {"surface_energy_J_per_m2": 0.95, "work_function_eV": 4.1, "tensile_surface_stress_averaged_over_directions_N_per_m": 1.4, "outer_atoms_move_out_from_slab_middle_A": {"Sn": -0.06}}, "structure": {"cell": {"a": 4.325, "b": 22.806, "c": 4.384}, "sites": [["Dy", "4i", 0, 0.1755, 0], ["Ni", "2c", 0.5, 0, 0.5], ["Sn", "4i", 0, 0.4318, 0], ["Sn", "4j", 0, 0.0688, 0.5], ["Sn", "4j", 0, 0.2934, 0.5]], "relaxed_in": "r²SCAN", "starting_structure": "a calculated one from the Materials Project", "slab": {"atoms": 27, "thickness_A": 12.7, "surface_cell": {"a": 4.38, "b": 11.61, "gamma": 90.0}}}, "ground_state": {"method": "r²SCAN", "program": "our DFT code", "energy_above_hull_meV_per_atom": 0, "magnetic_order_without_4f_moments": "none"}, "notes_on_the_results": {"notes": ["Another cut of this face gives 0.88 J/m², as the mean of its two sides."]}, "run_times": {"this_property": ["The learned potential PET-OMat, first guess at the structure, which DFT may not use (9 atoms): 6 s on 4 vCPUs (AMD EPYC).", "The learned potential PET-OMat, screening and relaxations of candidate slabs, 3 runs (at most 112 atoms): from 23 s (1 face) to 3.5 min (14 faces) on 16 vCPUs (AMD EPYC), summing to 4.7 min.", "Our DFT code, r²SCAN relaxation in a fixed cell, 5 runs (cell with vacuum): from 13 s (9 atoms, 81 k-points, 4 steps) to 74 s (27 atoms, 36 k-points, 7 steps) on 16 vCPUs (AMD EPYC), summing to 4.7 min.", "Our DFT code, r²SCAN single point (9 atoms, 169 k-points, cell with vacuum): 51 s on 4 vCPUs (AMD EPYC).", "Our DFT code, r²SCAN single point, 7 runs: from 22 s (9 atoms, 975 k-points) to 90 s (27 atoms, 65 k-points, cell with vacuum) on 16 vCPUs (AMD EPYC), summing to 5.0 min.", "Together these used 3.9 vCPU-hours.", "These runs were for 5 cuts of its faces together."]}}